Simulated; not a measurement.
{"material": "amorphous SiO₂/largely crystalline HfO₂ with an oxide layer of 75% Ga and 25% Eu", "family": "dipole layers between amorphous silica and largely crystalline hafnia", "design": {"dopant": "Eu", "codopant": "Ga", "share": 75}, "added_cations_1e14_per_cm2": {"Eu": 1.81, "Ga": 5.44}, "method": "Learned potentials made this structure. NEP89 quenched the two films, and PET-MAD relaxed them, and then, with every mass set to 25 u, melted the middle of the stack at 5000 K, held it at 3200 K for 4.5 ps, cooled it to 1400 K in 9 ps and then to 100 K, and relaxed it. r²SCAN in VASP at 420 eV (PAW, Γ point, dipole correction) then relaxed it for up to 12 steps, towards 0.12 eV/Å. Atoms tagged 0 stayed where the potentials put them, and those tagged 2 moved as one body. A threshold shift is the vacuum step of a blank, which is the same stack with a layer of HfO₂, less this stack's. The learned potential is poor for open 4f shells, so it melted Y in place of Eu, and only the DFT relaxation tells the two apart. There Eu is trivalent, with its 4f electrons held in the core, so their levels are left out of the gap. Our DFT code has no PAW file of Eu, Gd or Yb with 4f in the core, so VASP calculated these cells. The undoped ones are our DFT code's.", "check_against_measurements": "This method missed its check: for six elements, differences between mean shifts were 0.32 V off, where 0.25 was allowed and predicting no change gives 0.44. That supports a large change's direction, and not its size. The other quantities are unchecked. No measured shift was compared for Eu. No measured shift was compared for Ga.", "limits": "There is no silicon channel, gate metal or fixed charge, and the layer was put at the interface by hand. The potentials have no explicit long-range electrostatics. PET-MAD's energies favour large dipoles more than r²SCAN's do, so it probably exaggerates differences between layers. The slab's free faces can set its gap. The melt's height is fixed by an assumed volume for each oxide, which the added thickness mostly repeats.", "note": "This is one small glass. Its step scatters from glass to glass by 0.6 to 1.2 V, depending on the layer, so only the mean of many is a prediction. A state's shares are of its weight inside VASP's PAW spheres, and another division would give other shares.", "zero_of_the_shifts": "The blank only adds HfO₂ to HfO₂, which should shift nothing, yet its vacuum step lies 0.26 ± 0.05 V from that of the stack with no layer, for an unknown cause. So the zero of these shifts is unsure by about that much, and those from the blank were mostly more negative than the measured ones. This layer's mean shift is negative from the blank and positive from the stack with no layer, so the calculation doesn't show which way it moves a threshold.", "threshold_shift_of_all_cells_V": {"mean": -0.096, "standard_error": 0.076, "cells": 128, "mean_from_the_stack_with_no_layer": 0.169}, "r2SCAN": {"vacuum_step_hafnia_less_silica_eV": -1.668, "slab_gap_eV": 3.899, "highest_filled_state_shares": {"Si": 0.0, "O": 0.92, "Hf": 0.04, "Eu": 0.01, "Ga": 0.03}, "lowest_empty_state_shares": {"Si": 0.01, "O": 0.33, "Hf": 0.3, "Eu": 0.05, "Ga": 0.31}, "threshold_shift_V": -0.414, "largest_force_left_eV_per_angstrom": 0.347, "dopants": {"Eu": {"effective_coordination_number": 5.41, "oxygen_bond_angstrom": 2.291, "share_of_its_oxygens_on_Si": 0.55, "share_of_its_oxygens_on_Hf": 0.45}, "Ga": {"effective_coordination_number": 3.94, "oxygen_bond_angstrom": 1.866, "share_of_its_oxygens_on_Si": 0.25, "share_of_its_oxygens_on_Hf": 0.85}}, "Si_O_Si_bridges": 44, "oxygens_on_one_Si": 9, "O_O_bonds": 0}, "structure_from_the_learned_potentials": {"cell_angstrom": [10.5, 10.5, 29.0], "elements": "Si Si Si O O Si O Si O O O O O Si O Si O Si O O O Si O O Si O O O O O Si Si Si O Si Si O Si O O O O Si O Si O O O O O Si Si O O O Si Si O O O Si O O Si O O O O O O O O Hf O O O Hf O O O O O O O O O O O Hf Hf O O O O Hf O Hf Hf Hf Hf Hf O O O O Hf O Hf O Hf Hf O O O O Hf O O Hf O Hf Hf Hf O O Hf Hf O Hf Hf O O O O Hf O O O O O O O O O Eu O O O Ga Eu O Ga O O O O Ga O O Ga O Ga O Ga", "tags": "10000010011110101010001000001111110011000001101000111111111011110110100012221221221222211111122111212121121212221121112221122111221221211122122111111111111111111111", "positions_angstrom": [[6.18, 7.664, 13.685], [4.351, 6.326, 9.068], [2.448, 8.462, 8.219], [2.838, 4.144, 6.379], [7.627, 9.33, 5.521], [5.653, 1.527, 7.968], [5.03, 0.868, 9.303], [7.677, 0.293, 6.216], [6.146, 0.677, 6.649], [0.556, 4.691, 12.662], [10.055, 7.93, 11.491], [4.009, 6.206, 10.643], [4.671, 8.043, 13.084], [7.079, 5.138, 6.321], [7.408, 1.008, 12.423], [1.261, 4.443, 6.629], [3.276, 3.678, 10.738], [0.442, 7.311, 6.57], [4.085, 9.784, 11.154], [1.574, 8.473, 6.835], [0.241, 3.421, 5.828], [9.214, 2.897, 6.144], [8.93, 5.617, 12.211], [8.537, 1.519, 5.485], [8.112, 7.9, 6.151], [5.745, 7.101, 8.909], [7.882, 7.853, 7.772], [10.353, 6.924, 8.02], [9.666, 4.954, 9.961], [8.556, 0.727, 15.264], [1.101, 7.811, 10.907], [8.778, 1.528, 11.69], [8.642, 7.095, 11.618], [1.245, 6.292, 10.283], [7.291, 6.694, 8.761], [4.309, 4.074, 7.057], [3.436, 10.207, 13.706], [3.864, 0.525, 15.045], [3.362, 9.729, 8.567], [4.557, 2.524, 7.37], [8.149, 4.062, 5.76], [8.451, 0.153, 7.633], [8.473, 1.536, 8.502], [10.029, 0.949, 12.537], [3.698, 0.169, 9.849], [7.405, 5.312, 7.913], [1.445, 8.637, 9.551], [3.285, 7.091, 8.133], [7.002, 2.208, 8.572], [9.685, 7.836, 5.717], [3.547, 9.082, 12.493], [10.014, 4.241, 11.426], [7.97, 6.944, 10.174], [3.585, 7.72, 16.542], [8.788, 3.198, 11.913], [1.898, 4.114, 13.31], [2.107, 2.589, 11.08], [8.868, 1.239, 10.077], [2.178, 2.603, 12.753], [4.376, 4.826, 8.492], [4.121, 4.83, 11.522], [7.427, 7.646, 12.602], [2.531, 1.202, 10.345], [0.307, 5.669, 9.072], [0.984, 4.418, 8.248], [0.615, 3.087, 10.747], [2.166, 8.267, 12.104], [9.368, 2.627, 7.742], [8.937, 4.979, 15.434], [7.318, 6.586, 5.587], [1.026, 5.926, 5.991], [5.529, 4.662, 6.132], [1.031, 9.745, 19.31], [3.805, 6.266, 21.693], [6.292, 1.02, 23.452], [3.805, 9.766, 21.694], [6.38, 2.81, 19.208], [6.334, 6.267, 21.495], [1.087, 6.262, 21.516], [7.629, 4.527, 19.328], [6.291, 4.518, 23.449], [3.492, 1.013, 23.513], [5.312, 0.981, 19.901], [8.732, 8.014, 23.515], [1.046, 4.513, 23.472], [6.292, 8.023, 23.445], [9.061, 2.76, 21.701], [2.713, 6.013, 18.767], [6.969, 9.97, 19.368], [7.628, 8.22, 16.534], [4.784, 2.24, 17.815], [0.182, 4.51, 19.896], [5.893, 6.174, 14.283], [6.334, 9.773, 21.491], [2.343, 6.264, 23.096], [5.48, 0.798, 15.166], [1.633, 8.824, 16.168], [8.591, 4.552, 17.413], [10.179, 1.011, 21.995], [9.274, 0.982, 17.226], [7.584, 9.765, 23.08], [2.08, 3.404, 17.798], [1.088, 9.765, 21.515], [4.93, 4.366, 19.603], [3.017, 9.244, 19.113], [2.343, 2.762, 23.095], [7.741, 1.325, 18.886], [10.176, 4.511, 21.998], [7.668, 8.095, 19.672], [7.584, 6.264, 23.082], [2.343, 9.764, 23.096], [9.061, 9.762, 21.699], [10.456, 8.081, 19.974], [1.198, 8.033, 17.944], [6.336, 2.763, 21.493], [0.814, 2.635, 19.343], [9.77, 2.874, 17.917], [6.982, 3.27, 17.155], [7.584, 2.761, 23.081], [3.492, 8.014, 23.512], [4.923, 4.516, 21.976], [5.342, 2.969, 16.011], [6.724, 6.44, 19.443], [1.089, 2.758, 21.513], [3.807, 2.765, 21.696], [0.761, 6.383, 19.209], [3.998, 0.401, 18.404], [9.312, 7.872, 15.756], [4.922, 8.018, 21.974], [4.924, 1.016, 21.975], [5.008, 7.44, 19.599], [1.048, 8.015, 23.472], [8.73, 4.511, 23.513], [1.408, 6.962, 15.261], [10.177, 8.014, 21.998], [6.63, 2.959, 14.473], [10.298, 0.94, 19.848], [0.426, 10.402, 17.455], [1.048, 1.015, 23.472], [8.734, 1.01, 23.514], [10.22, 5.794, 17.586], [9.062, 6.263, 21.703], [3.49, 4.515, 23.51], [4.333, 4.65, 16.53], [7.263, 4.64, 13.284], [3.224, 10.352, 16.394], [0.275, 1.924, 15.641], [3.416, 2.114, 15.275], [3.603, 4.435, 18.287], [3.535, 6.142, 15.077], [7.289, 6.415, 17.437], [10.305, 0.684, 14.298], [2.29, 1.15, 19.247], [1.902, 4.305, 14.921], [3.205, 5.089, 12.928], [8.237, 9.743, 17.651], [1.79, 2.82, 16.03], [5.615, 4.508, 11.926], [5.585, 9.638, 18.038], [3.646, 7.647, 18.382], [6.571, 8.657, 14.894], [10.239, 6.295, 15.691], [0.808, 9.769, 14.7], [7.092, 1.145, 14.196]]}, "structure_after_r2SCAN": {"cell_angstrom": [10.5, 10.5, 29.0], "elements": "Si Si Si O O Si O Si O O O O O Si O Si O Si O O O Si O O Si O O O O O Si Si Si O Si Si O Si O O O O Si O Si O O O O O Si Si O O O Si Si O O O Si O O Si O O O O O O O O Hf O O O Hf O O O O O O O O O O O Hf Hf O O O O Hf O Hf Hf Hf Hf Hf O O O O Hf O Hf O Hf Hf O O O O Hf O O Hf O Hf Hf Hf O O Hf Hf O Hf Hf O O O O Hf O O O O O O O O O Eu O O O Ga Eu O Ga O O O O Ga O O Ga O Ga O Ga", "tags": "10000010011110101010001000001111110011000001101000111111111011110110100012221221221222211111122111212121121212221121112221122111221221211122122111111111111111111111", "positions_angstrom": [[6.222, 7.458, 13.65], [4.351, 6.326, 9.068], [2.448, 8.462, 8.219], [2.838, 4.144, 6.379], [7.627, 9.33, 5.521], [5.653, 1.527, 7.968], [5.059, 0.857, 9.308], [7.677, 0.293, 6.216], [6.146, 0.677, 6.649], [0.551, 4.527, 12.595], [10.084, 7.849, 11.491], [4.008, 6.127, 10.635], [4.765, 7.893, 12.987], [7.079, 5.138, 6.321], [7.486, 0.779, 12.277], [1.261, 4.443, 6.629], [3.236, 3.556, 10.588], [0.442, 7.311, 6.57], [4.172, 9.638, 11.067], [1.574, 8.473, 6.835], [0.241, 3.421, 5.828], [9.214, 2.897, 6.144], [8.973, 5.491, 12.127], [8.537, 1.519, 5.485], [8.112, 7.9, 6.151], [5.745, 7.101, 8.909], [7.882, 7.853, 7.772], [10.353, 6.924, 8.02], [9.637, 4.873, 9.893], [8.639, 0.387, 15.063], [1.112, 7.724, 10.88], [8.848, 1.371, 11.602], [8.683, 6.996, 11.604], [1.229, 6.21, 10.26], [7.291, 6.694, 8.761], [4.309, 4.074, 7.057], [3.43, 10.006, 13.541], [3.913, 0.228, 14.883], [3.362, 9.729, 8.567], [4.557, 2.524, 7.37], [8.149, 4.062, 5.76], [8.451, 0.153, 7.633], [8.473, 1.536, 8.502], [10.128, 0.765, 12.371], [3.753, 0.109, 9.841], [7.405, 5.312, 7.913], [1.446, 8.581, 9.545], [3.285, 7.091, 8.133], [7.002, 2.208, 8.572], [9.685, 7.836, 5.717], [3.621, 8.881, 12.369], [10.015, 4.128, 11.337], [7.994, 6.91, 10.162], [3.628, 7.452, 16.302], [8.829, 3.038, 11.835], [1.888, 3.913, 13.202], [2.082, 2.464, 10.959], [8.927, 1.145, 10.003], [2.166, 2.423, 12.623], [4.376, 4.826, 8.492], [4.106, 4.672, 11.392], [7.49, 7.522, 12.61], [2.527, 1.063, 10.302], [0.275, 5.644, 9.048], [0.984, 4.418, 8.248], [0.601, 2.984, 10.63], [2.238, 8.087, 12.023], [9.368, 2.627, 7.742], [8.994, 4.495, 15.176], [7.318, 6.586, 5.587], [1.026, 5.926, 5.991], [5.529, 4.662, 6.132], [1.103, 9.247, 19.046], [3.901, 5.744, 21.38], [6.388, 0.498, 23.139], [3.901, 9.244, 21.382], [6.5, 2.296, 18.964], [6.431, 5.745, 21.182], [1.184, 5.74, 21.203], [7.725, 3.999, 19.077], [6.388, 3.996, 23.136], [3.589, 0.491, 23.2], [5.395, 0.472, 19.622], [8.828, 7.492, 23.202], [1.143, 3.991, 23.159], [6.388, 7.501, 23.132], [9.158, 2.238, 21.388], [2.798, 5.531, 18.477], [7.012, 9.49, 19.065], [7.625, 7.685, 16.543], [4.817, 1.862, 17.653], [0.261, 4.013, 19.623], [5.907, 5.935, 14.141], [6.43, 9.251, 21.178], [2.44, 5.742, 22.783], [5.535, 0.448, 15.016], [1.649, 8.442, 15.938], [8.645, 4.048, 17.133], [10.276, 0.489, 21.682], [9.356, 0.51, 16.997], [7.681, 9.243, 22.767], [2.153, 2.974, 17.6], [1.185, 9.243, 21.202], [5.09, 3.97, 19.37], [3.096, 8.828, 18.878], [2.44, 2.24, 22.782], [7.829, 0.838, 18.709], [10.273, 3.989, 21.685], [7.628, 7.533, 18.975], [7.681, 5.742, 22.769], [2.44, 9.242, 22.783], [9.158, 9.24, 21.386], [10.492, 7.568, 19.676], [1.347, 7.542, 17.732], [6.433, 2.241, 21.18], [0.876, 2.15, 19.062], [9.844, 2.391, 17.669], [7.101, 2.688, 16.934], [7.681, 2.239, 22.769], [3.588, 7.492, 23.199], [5.019, 3.994, 21.663], [5.42, 2.556, 15.834], [6.684, 5.815, 19.11], [1.185, 2.236, 21.2], [3.904, 2.243, 21.384], [0.828, 5.884, 18.922], [4.048, -0.037, 18.142], [9.246, 7.358, 15.646], [5.018, 7.496, 21.661], [5.021, 0.494, 21.662], [5.046, 6.963, 19.34], [1.144, 7.493, 23.16], [8.827, 3.989, 23.2], [1.416, 6.604, 15.064], [10.274, 7.492, 21.685], [6.642, 2.634, 14.29], [10.372, 0.426, 19.547], [0.478, 9.85, 17.182], [1.145, 0.493, 23.16], [8.831, 0.488, 23.201], [10.26, 5.303, 17.349], [9.158, 5.741, 21.39], [3.587, 3.993, 23.198], [4.474, 4.251, 16.359], [7.295, 4.391, 13.153], [3.231, 10.04, 16.193], [0.399, 1.456, 15.469], [3.503, 1.82, 15.09], [3.714, 3.942, 18.074], [3.639, 5.78, 14.938], [7.219, 5.72, 17.123], [10.379, 0.298, 14.084], [2.336, 0.674, 18.96], [1.912, 4.001, 14.819], [3.192, 4.872, 12.803], [8.295, 9.35, 17.401], [1.851, 2.445, 15.823], [5.596, 4.296, 11.761], [5.628, 9.204, 17.745], [3.659, 7.224, 18.134], [6.591, 8.319, 14.954], [10.273, 5.854, 15.452], [0.832, 9.335, 14.438], [7.157, 0.83, 14.05]]}, "run_times": ["melt and quench of 2 cells with the learned potential PET-MAD, 64 runs (164 atoms): 3,142 to 5,667 s each on 4 vCPUs (AMD EPYC).", "r²SCAN relaxation in VASP, 128 runs (164 atoms): 1,102 to 7,473 s each on 16 vCPUs (AMD EPYC, Intel Xeon).", "HSE06 single point in VASP, 4 runs (164 atoms): 1,458 to 1,995 s each on 16 vCPUs (AMD EPYC, Intel Xeon)."]}